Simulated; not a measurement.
{"material": "amorphous Ga₀.₉Be₀.₁O₁.₄₅ on GaN", "family": "amorphous insulators on GaN and silicon carbide", "design": {"channel": "GaN", "host": "Ga", "guest": "Be", "share": 0.1, "nitrogen": 0}, "what": "one periodic stack of amorphous Ga₀.₉Be₀.₁O₁.₄₅ and GaN(0001), with two interfaces", "formula": "Be5Ga168H18N120O86", "method": "Quenched from the melt with the learned potential PET-MAD, and partly relaxed in r²SCAN with the channel's inner planes held. The barriers use this stack's line-up, HSE06 edges for the channel, and dielectric-dependent PBE0 edges for the vibrating glass. The channel is two mirrored halves, whose backs are capped with hydrogen and face each other across a gap.", "check_against_measurements": {"summary": "Barriers for holes were compared with 18 photoemission values from three groups, mostly of simple oxides on GaN. A change of insulator within one group's values was 0.63 eV off, against 1.03 eV for predicting no change, but among the metal oxides alone it was hardly better than predicting no change. Barriers for electrons failed the same check (1.6 eV off, no better than no change), and oxynitrides, the interface's own dipole and the other properties are unchecked.", "properties": {"barrier for holes": {"bar": "missed, with an error in a change of 0.63 eV, where 0.5 was allowed and predicting no change gives 1.03", "least_change_taken_as_resolved": "0.65 eV"}}, "failed": {"barrier for electrons": "an error in a change of 1.63 eV, against a bar of 0.50 and 1.60 for predicting no change"}}, "known_limit": "Against 12 measured cases on GaN and SiC, ten of this method's conduction edges were within about 0.8 eV, as often high as low. MgO's was about 3 eV too low, and that of an oxide of Al and Ti 1.5 eV too high. So a change in the barrier for electrons between insulators was no better than predicting none.", "caveats": ["By our own rule, a cell is partly crystallised if its cations' strongest Bragg peak is over half a perfect crystal's. Glassy ones have 0.15 to 0.4 of it, and some lie between.", "The hybrid's gaps of these glasses can miss those of real films by about 2 eV either way. Silica's is 9.9 eV against a measured 8.9 (Afanas'ev and Stesmans, 2000), and MgO's barriers on GaN are 2.3 eV for holes and 0.1 for electrons, against a measured 1.2 and 2.8 (Supardan and colleagues, 2019)."], "against_photoemission": "This very pair wasn't compared. In the check's Ga₂O₃ on GaN, the insulator's conduction edge over the channel's valence edge is 0.38 eV below one group's measured value, and the barrier for holes is within 0.1 eV of one group's measured value. This design may miss by another amount.", "quench_ps": 14.1, "partly_crystallised": false, "strongest_bragg_peak_of_the_cations": 0.252, "barriers_ev": {"electrons": 0.944, "holes": 0.675}, "r2scan_gap_at_one_k_point_ev": 1.75, "largest_force_left_ev_angstrom": 0.085, "structure_from_learned_potential": {"lattice_angstrom": [[9.567, 5.524, 0.0], [-9.567, 5.524, 0.0], [0.0, 0.0, 47.658]], "sites_fractional": [["Ga", 0.999, 0.5002, 0.586], ["Ga", 0.1685, 0.8365, 0.5871], ["Ga", 0.0038, 0.0006, 0.5912], ["Ga", 0.1672, 0.3339, 0.5881], ["Ga", 0.3372, 0.6697, 0.5894], ["Ga", 0.3331, 0.17, 0.5878], ["Ga", 0.5009, 0.5053, 0.5899], ["Ga", 0.6674, 0.8349, 0.588], ["Ga", 0.4979, 0.9968, 0.585], ["Ga", 0.6636, 0.3364, 0.587], ["Ga", 0.8378, 0.6701, 0.592], ["Ga", 0.8326, 0.1683, 0.5855], ["N", 0.1693, 0.6683, 0.5753], ["N", 0.3329, 0.0034, 0.5743], ["N", 0.1644, 0.1649, 0.5752], ["N", 0.3348, 0.5027, 0.5757], ["N", 0.5019, 0.832, 0.5736], ["N", 0.4978, 0.338, 0.5751], ["N", 0.671, 0.667, 0.5762], ["N", 0.8376, 0.0017, 0.576], ["N", 0.665, 0.1692, 0.574], ["N", 0.8318, 0.5033, 0.5756], ["N", 0.9997, 0.8341, 0.5756], ["N", 0.9999, 0.3348, 0.5737], ["Ga", 0.168, 0.6672, 0.5341], ["Ga", 0.3328, 0.0007, 0.5336], ["Ga", 0.1655, 0.1657, 0.5344], ["Ga", 0.334, 0.5006, 0.5346], ["Ga", 0.5003, 0.8323, 0.5334], ["Ga", 0.4992, 0.3343, 0.5341], ["Ga", 0.6676, 0.666, 0.535], ["Ga", 0.8345, 0.9995, 0.5345], ["Ga", 0.6665, 0.1673, 0.5334], ["Ga", 0.8329, 0.5014, 0.5343], ["Ga", 0.999, 0.8332, 0.5347], ["Ga", 0.0006, 0.3337, 0.5334], ["N", 0.0, 0.5, 0.5208], ["N", 0.1667, 0.8333, 0.5208], ["N", 0.0, 0.0, 0.5208], ["N", 0.1667, 0.3333, 0.5208], ["N", 0.3333, 0.6667, 0.5208], ["N", 0.3333, 0.1667, 0.5208], ["N", 0.5, 0.5, 0.5208], ["N", 0.6667, 0.8333, 0.5208], ["N", 0.5, 0.0, 0.5208], ["N", 0.6667, 0.3333, 0.5208], ["N", 0.8333, 0.6667, 0.5208], ["N", 0.8333, 0.1667, 0.5208], ["Ga", 0.0, 0.5, 0.4797], ["Ga", 0.1667, 0.8333, 0.4797], ["Ga", 0.0, 0.0, 0.4797], ["Ga", 0.1667, 0.3333, 0.4797], ["Ga", 0.3333, 0.6667, 0.4797], ["Ga", 0.3333, 0.1667, 0.4797], ["Ga", 0.5, 0.5, 0.4797], ["Ga", 0.6667, 0.8333, 0.4797], ["Ga", 0.5, 0.0, 0.4797], ["Ga", 0.6667, 0.3333, 0.4797], ["Ga", 0.8333, 0.6667, 0.4797], ["Ga", 0.8333, 0.1667, 0.4797], ["N", 0.1667, 0.6667, 0.4663], ["N", 0.3333, 1.0, 0.4663], ["N", 0.1667, 0.1667, 0.4663], ["N", 0.3333, 0.5, 0.4663], ["N", 0.5, 0.8333, 0.4663], ["N", 0.5, 0.3333, 0.4663], ["N", 0.6667, 0.6667, 0.4663], ["N", 0.8333, 1.0, 0.4663], ["N", 0.6667, 0.1667, 0.4663], ["N", 0.8333, 0.5, 0.4663], ["N", 0.0, 0.8333, 0.4663], ["N", 1.0, 0.3333, 0.4663], ["Ga", 0.1667, 0.6667, 0.4252], ["Ga", 0.3333, 1.0, 0.4252], ["Ga", 0.1667, 0.1667, 0.4252], ["Ga", 0.3333, 0.5, 0.4252], ["Ga", 0.5, 0.8333, 0.4252], ["Ga", 0.5, 0.3333, 0.4252], ["Ga", 0.6667, 0.6667, 0.4252], ["Ga", 0.8333, 1.0, 0.4252], ["Ga", 0.6667, 0.1667, 0.4252], ["Ga", 0.8333, 0.5, 0.4252], ["Ga", 0.0, 0.8333, 0.4252], ["Ga", 1.0, 0.3333, 0.4252], ["N", 0.0, 0.5, 0.4118], ["N", 0.1667, 0.8333, 0.4118], ["N", 0.0, 0.0, 0.4118], ["N", 0.1667, 0.3333, 0.4118], ["N", 0.3333, 0.6667, 0.4118], ["N", 0.3333, 0.1667, 0.4118], ["N", 0.5, 0.5, 0.4118], ["N", 0.6667, 0.8333, 0.4118], ["N", 0.5, 0.0, 0.4118], ["N", 0.6667, 0.3333, 0.4118], ["N", 0.8333, 0.6667, 0.4118], ["N", 0.8333, 0.1667, 0.4118], ["Ga", 0.0, 0.5, 0.3707], ["Ga", 0.1667, 0.8333, 0.3707], ["Ga", 0.0, 0.0, 0.3707], ["Ga", 0.1667, 0.3333, 0.3707], ["Ga", 0.3333, 0.6667, 0.3707], ["Ga", 0.3333, 0.1667, 0.3707], ["Ga", 0.5, 0.5, 0.3707], ["Ga", 0.6667, 0.8333, 0.3707], ["Ga", 0.5, 0.0, 0.3707], ["Ga", 0.6667, 0.3333, 0.3707], ["Ga", 0.8333, 0.6667, 0.3707], ["Ga", 0.8333, 0.1667, 0.3707], ["N", 0.1667, 0.6667, 0.3573], ["N", 0.3333, 1.0, 0.3573], ["N", 0.1667, 0.1667, 0.3573], ["N", 0.3333, 0.5, 0.3573], ["N", 0.5, 0.8333, 0.3573], ["N", 0.5, 0.3333, 0.3573], ["N", 0.6667, 0.6667, 0.3573], ["N", 0.8333, 1.0, 0.3573], ["N", 0.6667, 0.1667, 0.3573], ["N", 0.8333, 0.5, 0.3573], ["N", 0.0, 0.8333, 0.3573], ["N", 1.0, 0.3333, 0.3573], ["H", 0.3333, 1.0, 0.3359], ["H", 0.1667, 0.1667, 0.3359], ["H", 0.3333, 0.5, 0.3359], ["H", 0.5, 0.8333, 0.3359], ["H", 0.6667, 0.6667, 0.3359], ["H", 0.6667, 0.1667, 0.3359], ["H", 0.8333, 0.5, 0.3359], ["H", 0.0, 0.8333, 0.3359], ["H", 1.0, 0.3333, 0.3359], ["Ga", 0.9975, 0.4965, 0.9994], ["Ga", 0.1698, 0.837, 0.9982], ["Ga", 0.9945, 0.9964, 0.9991], ["Ga", 0.1692, 0.3352, 0.9996], ["Ga", 0.3374, 0.6673, 0.0011], ["Ga", 0.3369, 0.163, 0.9986], ["Ga", 0.4988, 0.4961, 0.0001], ["Ga", 0.6658, 0.8307, 0.0049], ["Ga", 0.5001, 0.0002, 0.002], ["Ga", 0.6697, 0.3364, 0.9995], ["Ga", 0.8383, 0.6674, 0.9996], ["Ga", 0.8325, 0.1594, 0.0019], ["N", 0.1662, 0.6661, 0.0112], ["N", 0.3324, 0.9984, 0.0141], ["N", 0.1675, 0.1652, 0.0107], ["N", 0.3341, 0.4986, 0.0139], ["N", 0.4982, 0.8331, 0.0156], ["N", 0.5004, 0.3309, 0.0133], ["N", 0.6675, 0.6605, 0.0131], ["N", 0.8351, 0.9975, 0.0161], ["N", 0.6688, 0.1691, 0.013], ["N", 0.8352, 0.5002, 0.0136], ["N", 0.0033, 0.8346, 0.0131], ["N", 0.0012, 0.3321, 0.0132], ["Ga", 0.1663, 0.6671, 0.0536], ["Ga", 0.3325, 0.9997, 0.0546], ["Ga", 0.1669, 0.1662, 0.0534], ["Ga", 0.3335, 0.4996, 0.0547], ["Ga", 0.4992, 0.8334, 0.0557], ["Ga", 0.5, 0.3326, 0.0542], ["Ga", 0.667, 0.6647, 0.0546], ["Ga", 0.8347, 0.0003, 0.0558], ["Ga", 0.6671, 0.1675, 0.0545], ["Ga", 0.8336, 0.5, 0.0544], ["Ga", 0.0007, 0.8338, 0.054], ["Ga", 0.0007, 0.3337, 0.0544], ["N", 0.0, 0.5, 0.0679], ["N", 0.1667, 0.8333, 0.0679], ["N", 0.0, 0.0, 0.0679], ["N", 0.1667, 0.3333, 0.0679], ["N", 0.3333, 0.6667, 0.0679], ["N", 0.3333, 0.1667, 0.0679], ["N", 0.5, 0.5, 0.0679], ["N", 0.6667, 0.8333, 0.0679], ["N", 0.5, 0.0, 0.0679], ["N", 0.6667, 0.3333, 0.0679], ["N", 0.8333, 0.6667, 0.0679], ["N", 0.8333, 0.1667, 0.0679], ["Ga", 0.0, 0.5, 0.109], ["Ga", 0.1667, 0.8333, 0.109], ["Ga", 0.0, 0.0, 0.109], ["Ga", 0.1667, 0.3333, 0.109], ["Ga", 0.3333, 0.6667, 0.109], ["Ga", 0.3333, 0.1667, 0.109], ["Ga", 0.5, 0.5, 0.109], ["Ga", 0.6667, 0.8333, 0.109], ["Ga", 0.5, 0.0, 0.109], ["Ga", 0.6667, 0.3333, 0.109], ["Ga", 0.8333, 0.6667, 0.109], ["Ga", 0.8333, 0.1667, 0.109], ["N", 0.1667, 0.6667, 0.1224], ["N", 0.3333, 1.0, 0.1224], ["N", 0.1667, 0.1667, 0.1224], ["N", 0.3333, 0.5, 0.1224], ["N", 0.5, 0.8333, 0.1224], ["N", 0.5, 0.3333, 0.1224], ["N", 0.6667, 0.6667, 0.1224], ["N", 0.8333, 1.0, 0.1224], ["N", 0.6667, 0.1667, 0.1224], ["N", 0.8333, 0.5, 0.1224], ["N", 0.0, 0.8333, 0.1224], ["N", 1.0, 0.3333, 0.1224], ["Ga", 0.1667, 0.6667, 0.1635], ["Ga", 0.3333, 1.0, 0.1635], ["Ga", 0.1667, 0.1667, 0.1635], ["Ga", 0.3333, 0.5, 0.1635], ["Ga", 0.5, 0.8333, 0.1635], ["Ga", 0.5, 0.3333, 0.1635], ["Ga", 0.6667, 0.6667, 0.1635], ["Ga", 0.8333, 1.0, 0.1635], ["Ga", 0.6667, 0.1667, 0.1635], ["Ga", 0.8333, 0.5, 0.1635], ["Ga", 0.0, 0.8333, 0.1635], ["Ga", 1.0, 0.3333, 0.1635], ["N", 0.0, 0.5, 0.1769], ["N", 0.1667, 0.8333, 0.1769], ["N", 0.0, 0.0, 0.1769], ["N", 0.1667, 0.3333, 0.1769], ["N", 0.3333, 0.6667, 0.1769], ["N", 0.3333, 0.1667, 0.1769], ["N", 0.5, 0.5, 0.1769], ["N", 0.6667, 0.8333, 0.1769], ["N", 0.5, 0.0, 0.1769], ["N", 0.6667, 0.3333, 0.1769], ["N", 0.8333, 0.6667, 0.1769], ["N", 0.8333, 0.1667, 0.1769], ["Ga", 0.0, 0.5, 0.218], ["Ga", 0.1667, 0.8333, 0.218], ["Ga", 0.0, 0.0, 0.218], ["Ga", 0.1667, 0.3333, 0.218], ["Ga", 0.3333, 0.6667, 0.218], ["Ga", 0.3333, 0.1667, 0.218], ["Ga", 0.5, 0.5, 0.218], ["Ga", 0.6667, 0.8333, 0.218], ["Ga", 0.5, 0.0, 0.218], ["Ga", 0.6667, 0.3333, 0.218], ["Ga", 0.8333, 0.6667, 0.218], ["Ga", 0.8333, 0.1667, 0.218], ["N", 0.1667, 0.6667, 0.2314], ["N", 0.3333, 1.0, 0.2314], ["N", 0.1667, 0.1667, 0.2314], ["N", 0.3333, 0.5, 0.2314], ["N", 0.5, 0.8333, 0.2314], ["N", 0.5, 0.3333, 0.2314], ["N", 0.6667, 0.6667, 0.2314], ["N", 0.8333, 1.0, 0.2314], ["N", 0.6667, 0.1667, 0.2314], ["N", 0.8333, 0.5, 0.2314], ["N", 0.0, 0.8333, 0.2314], ["N", 1.0, 0.3333, 0.2314], ["H", 0.3333, 1.0, 0.2528], ["H", 0.1667, 0.1667, 0.2528], ["H", 0.3333, 0.5, 0.2528], ["H", 0.5, 0.8333, 0.2528], ["H", 0.6667, 0.6667, 0.2528], ["H", 0.6667, 0.1667, 0.2528], ["H", 0.8333, 0.5, 0.2528], ["H", 0.0, 0.8333, 0.2528], ["H", 1.0, 0.3333, 0.2528], ["Ga", 0.1221, 0.5385, 0.8481], ["Ga", 0.6731, 0.9784, 0.6844], ["O", 0.6106, 0.4591, 0.7573], ["Ga", 0.4868, 0.342, 0.6436], ["O", 0.3907, 0.6993, 0.7821], ["O", 0.821, 0.1922, 0.6243], ["Be", 0.6389, 0.6788, 0.7037], ["Ga", 0.8979, 0.3912, 0.8016], ["O", 0.7055, 0.0441, 0.7214], ["O", 0.6703, 0.8524, 0.9676], ["O", 0.665, 0.5573, 0.7089], ["O", 0.192, 0.5635, 0.7187], ["O", 0.4935, 0.2947, 0.6797], ["Ga", 0.7445, 0.1138, 0.9057], ["Ga", 0.5078, 0.3615, 0.8436], ["O", 0.9182, 0.7452, 0.8504], ["Ga", 0.9919, 0.3325, 0.6374], ["Ga", 0.3553, 0.9849, 0.9391], ["O", 0.4625, 0.4591, 0.9611], ["O", 0.6484, 0.5187, 0.8609], ["O", 0.4785, 0.3692, 0.8042], ["Ga", 0.8237, 0.6475, 0.8821], ["Ga", 0.5795, 0.1305, 0.8305], ["O", 0.9114, 0.3002, 0.7352], ["O", 0.8814, 0.6708, 0.9615], ["O", 0.1813, 0.9657, 0.8549], ["O", 0.5606, 0.7349, 0.7234], ["O", 0.6826, 0.2747, 0.8042], ["O", 0.6746, 0.3764, 0.9608], ["O", 0.4022, 0.5713, 0.9079], ["O", 0.675, 0.7424, 0.6736], ["O", 0.7132, 0.9408, 0.9227], ["Ga", 0.3883, 0.7062, 0.7091], ["O", 0.8745, 0.6865, 0.6317], ["Ga", 0.8139, 0.0491, 0.7987], ["O", 0.5836, 0.8128, 0.8755], ["Ga", 0.5923, 0.8914, 0.7443], ["O", 0.5056, 0.9936, 0.6231], ["O", 0.0834, 0.1869, 0.7239], ["O", 0.5016, 0.506, 0.6297], ["Ga", 0.2544, 0.8527, 0.8459], ["O", 0.9412, 0.4773, 0.8362], ["Ga", 0.1677, 0.0192, 0.892], ["O", 0.0611, 0.5075, 0.7758], ["Ga", 0.3986, 0.7293, 0.8903], ["O", 0.3699, 0.7011, 0.6275], ["O", 0.8264, 0.9225, 0.8252], ["Ga", 0.8397, 0.5062, 0.9414], ["Ga", 0.6467, 0.1603, 0.6363], ["O", 0.2209, 0.4833, 0.8235], ["O", 0.2314, 0.3766, 0.7708], ["O", 0.3783, 0.6711, 0.9632], ["O", 0.8511, 0.0161, 0.6725], ["O", 0.178, 0.8363, 0.6262], ["Ga", 0.0131, 0.9486, 0.8343], ["O", 0.3436, 0.0578, 0.9052], ["Ga", 0.5007, 0.3251, 0.9445], ["Ga", 0.0186, 0.4981, 0.7381], ["Ga", 0.489, 0.1252, 0.6901], ["Ga", 0.2194, 0.1247, 0.7204], ["O", 0.6292, 0.3131, 0.626], ["O", 0.0114, 0.9761, 0.6309], ["Ga", 0.9655, 0.6721, 0.8192], ["O", 0.8555, 0.1385, 0.9642], ["O", 0.8284, 0.78, 0.7491], ["Ga", 0.5251, 0.8491, 0.9476], ["Ga", 0.3977, 0.3754, 0.7684], ["O", 0.9271, 0.2594, 0.913], ["Ga", 0.506, 0.6792, 0.6504], ["Ga", 0.3143, 0.9499, 0.7463], ["Ga", 0.793, 0.6109, 0.7395], ["O", 0.1694, 0.3711, 0.9598], ["O", 0.0183, 0.854, 0.9065], ["O", 0.4891, 0.8393, 0.6747], ["Be", 0.6812, 0.8163, 0.9012], ["O", 0.6453, 0.1276, 0.6732], ["Ga", 0.5605, 0.3693, 0.7177], ["O", 0.377, 0.1577, 0.9608], ["Ga", 0.0035, 0.8429, 0.9437], ["Ga", 0.2018, 0.0336, 0.6494], ["Ga", 0.3416, 0.5103, 0.9444], ["Ga", 0.2075, 0.3324, 0.8438], ["Ga", 0.9841, 0.9066, 0.7671], ["O", 0.1412, 0.3266, 0.6253], ["O", 0.922, 0.2433, 0.7913], ["O", 0.1116, 0.3826, 0.8696], ["O", 0.1348, 0.158, 0.9016], ["Ga", 0.0183, 0.2329, 0.7574], ["O", 0.7089, 0.0749, 0.8298], ["O", 0.3778, 0.2969, 0.7336], ["O", 0.9455, 0.051, 0.7721], ["O", 0.2519, 0.7019, 0.8689], ["O", 0.6112, 0.155, 0.9058], ["Ga", 0.5236, 0.5087, 0.8901], ["O", 0.6336, 0.946, 0.7804], ["O", 0.9473, 0.9589, 0.9611], ["Be", 0.501, 0.1856, 0.8925], ["O", 0.3403, 0.9958, 0.6642], ["O", 0.8444, 0.5438, 0.7917], ["Ga", 0.029, 0.6659, 0.6419], ["O", 0.695, 0.6853, 0.9024], ["O", 0.6357, 0.2498, 0.7201], ["O", 0.4084, 0.8416, 0.9192], ["O", 0.1486, 0.9722, 0.7464], ["O", 0.9606, 0.4553, 0.9607], ["O", 0.4081, 0.8535, 0.7319], ["O", 0.5126, 0.2066, 0.8565], ["O", 0.6737, 0.822, 0.6261], ["Ga", 0.3533, 0.8476, 0.6477], ["O", 0.3277, 0.1862, 0.6268], ["Ga", 0.0193, 0.2055, 0.8849], ["Ga", 0.6569, 0.4141, 0.7909], ["O", 0.3786, 0.393, 0.8603], ["O", 0.1587, 0.6671, 0.6666], ["Ga", 0.7181, 0.9441, 0.8516], ["O", 0.9863, 0.4926, 0.6253], ["O", 0.0206, 0.8566, 0.8018], ["O", 0.0835, 0.1444, 0.8408], ["O", 0.3869, 0.9874, 0.7804], ["O", 0.1499, 0.7096, 0.8219], ["O", 0.4371, 0.9367, 0.8321], ["Ga", 0.4421, 0.8714, 0.7951], ["Be", 0.7514, 0.2103, 0.726], ["Be", 0.8085, 0.9741, 0.9527], ["O", 0.1784, 0.8732, 0.9591], ["O", 0.1526, 0.1008, 0.6811], ["Ga", 0.9853, 0.3083, 0.948], ["O", 0.5083, 0.3455, 0.9071], ["O", 0.489, 0.9828, 0.9636], ["O", 0.363, 0.5728, 0.6793], ["Ga", 0.1728, 0.516, 0.6809], ["O", 0.3527, 0.0642, 0.7163], ["O", 0.0292, 0.331, 0.6755], ["Ga", 0.2337, 0.5359, 0.7869], ["Ga", 0.8273, 0.8551, 0.6485], ["Ga", 0.0195, 0.1586, 0.6874], ["O", 0.8352, 0.0686, 0.8776], ["O", 0.9241, 0.5779, 0.7258], ["O", 0.8633, 0.5408, 0.9052]]}, "structure_after_r2scan": {"lattice_angstrom": [[9.567, 5.524, 0.0], [-9.567, 5.524, 0.0], [0.0, 0.0, 47.658]], "sites_fractional": [["Ga", 0.9992, 0.4993, 0.5862], ["Ga", 0.1685, 0.8359, 0.5871], ["Ga", 0.0032, 0.9998, 0.5916], ["Ga", 0.1666, 0.3328, 0.5884], ["Ga", 0.3367, 0.6699, 0.5899], ["Ga", 0.3328, 0.1699, 0.5882], ["Ga", 0.501, 0.5058, 0.5903], ["Ga", 0.6671, 0.8347, 0.5883], ["Ga", 0.4977, 0.9967, 0.5855], ["Ga", 0.6633, 0.3363, 0.5874], ["Ga", 0.8383, 0.6694, 0.5922], ["Ga", 0.832, 0.1679, 0.586], ["N", 0.1691, 0.6675, 0.5752], ["N", 0.3331, 0.0037, 0.5745], ["N", 0.1641, 0.1641, 0.5754], ["N", 0.3344, 0.5025, 0.576], ["N", 0.5016, 0.8322, 0.5738], ["N", 0.4977, 0.3381, 0.5753], ["N", 0.6712, 0.6672, 0.5764], ["N", 0.8375, 0.0018, 0.5762], ["N", 0.6647, 0.169, 0.5742], ["N", 0.8319, 0.5023, 0.5756], ["N", 0.0, 0.8343, 0.5757], ["N", 0.9994, 0.3338, 0.5738], ["Ga", 0.168, 0.6671, 0.5342], ["Ga", 0.3329, 0.0008, 0.5338], ["Ga", 0.1654, 0.1655, 0.5346], ["Ga", 0.3339, 0.5007, 0.5349], ["Ga", 0.5002, 0.8323, 0.5337], ["Ga", 0.4992, 0.3343, 0.5343], ["Ga", 0.6677, 0.666, 0.5352], ["Ga", 0.8346, 0.9997, 0.5347], ["Ga", 0.6665, 0.1673, 0.5336], ["Ga", 0.8329, 0.5013, 0.5344], ["Ga", 0.999, 0.8334, 0.5349], ["Ga", 0.0005, 0.3336, 0.5335], ["N", 0.0, 0.5, 0.5208], ["N", 0.1667, 0.8333, 0.5208], ["N", 0.0, 0.0, 0.5208], ["N", 0.1667, 0.3333, 0.5208], ["N", 0.3333, 0.6667, 0.5208], ["N", 0.3333, 0.1667, 0.5208], ["N", 0.5, 0.5, 0.5208], ["N", 0.6667, 0.8333, 0.5208], ["N", 0.5, 0.0, 0.5208], ["N", 0.6667, 0.3333, 0.5208], ["N", 0.8333, 0.6667, 0.5208], ["N", 0.8333, 0.1667, 0.5208], ["Ga", 0.0, 0.5, 0.4797], ["Ga", 0.1667, 0.8333, 0.4797], ["Ga", 0.0, 0.0, 0.4797], ["Ga", 0.1667, 0.3333, 0.4797], ["Ga", 0.3333, 0.6667, 0.4797], ["Ga", 0.3333, 0.1667, 0.4797], ["Ga", 0.5, 0.5, 0.4797], ["Ga", 0.6667, 0.8333, 0.4797], ["Ga", 0.5, 0.0, 0.4797], ["Ga", 0.6667, 0.3333, 0.4797], ["Ga", 0.8333, 0.6667, 0.4797], ["Ga", 0.8333, 0.1667, 0.4797], ["N", 0.1667, 0.6667, 0.4663], ["N", 0.3333, 1.0, 0.4663], ["N", 0.1667, 0.1667, 0.4663], ["N", 0.3333, 0.5, 0.4663], ["N", 0.5, 0.8333, 0.4663], ["N", 0.5, 0.3333, 0.4663], ["N", 0.6667, 0.6667, 0.4663], ["N", 0.8333, 1.0, 0.4663], ["N", 0.6667, 0.1667, 0.4663], ["N", 0.8333, 0.5, 0.4663], ["N", 0.0, 0.8333, 0.4663], ["N", 1.0, 0.3333, 0.4663], ["Ga", 0.1667, 0.6667, 0.4252], ["Ga", 0.3333, 1.0, 0.4252], ["Ga", 0.1667, 0.1667, 0.4252], ["Ga", 0.3333, 0.5, 0.4252], ["Ga", 0.5, 0.8333, 0.4252], ["Ga", 0.5, 0.3333, 0.4252], ["Ga", 0.6667, 0.6667, 0.4252], ["Ga", 0.8333, 1.0, 0.4252], ["Ga", 0.6667, 0.1667, 0.4252], ["Ga", 0.8333, 0.5, 0.4252], ["Ga", 0.0, 0.8333, 0.4252], ["Ga", 1.0, 0.3333, 0.4252], ["N", 0.0, 0.5, 0.4118], ["N", 0.1667, 0.8333, 0.4118], ["N", 0.0, 0.0, 0.4118], ["N", 0.1667, 0.3333, 0.4118], ["N", 0.3333, 0.6667, 0.4118], ["N", 0.3333, 0.1667, 0.4118], ["N", 0.5, 0.5, 0.4118], ["N", 0.6667, 0.8333, 0.4118], ["N", 0.5, 0.0, 0.4118], ["N", 0.6667, 0.3333, 0.4118], ["N", 0.8333, 0.6667, 0.4118], ["N", 0.8333, 0.1667, 0.4118], ["Ga", 0.0, 0.5, 0.3707], ["Ga", 0.1667, 0.8333, 0.3707], ["Ga", 0.0, 0.0, 0.3707], ["Ga", 0.1667, 0.3333, 0.3707], ["Ga", 0.3333, 0.6667, 0.3707], ["Ga", 0.3333, 0.1667, 0.3707], ["Ga", 0.5, 0.5, 0.3707], ["Ga", 0.6667, 0.8333, 0.3707], ["Ga", 0.5, 0.0, 0.3707], ["Ga", 0.6667, 0.3333, 0.3707], ["Ga", 0.8333, 0.6667, 0.3707], ["Ga", 0.8333, 0.1667, 0.3707], ["N", 0.1667, 0.6667, 0.3573], ["N", 0.3333, 1.0, 0.3573], ["N", 0.1667, 0.1667, 0.3573], ["N", 0.3333, 0.5, 0.3573], ["N", 0.5, 0.8333, 0.3573], ["N", 0.5, 0.3333, 0.3573], ["N", 0.6667, 0.6667, 0.3573], ["N", 0.8333, 1.0, 0.3573], ["N", 0.6667, 0.1667, 0.3573], ["N", 0.8333, 0.5, 0.3573], ["N", 0.0, 0.8333, 0.3573], ["N", 1.0, 0.3333, 0.3573], ["H", 0.3333, 1.0, 0.3359], ["H", 0.1667, 0.1667, 0.3359], ["H", 0.3333, 0.5, 0.3359], ["H", 0.5, 0.8333, 0.3359], ["H", 0.6667, 0.6667, 0.3359], ["H", 0.6667, 0.1667, 0.3359], ["H", 0.8333, 0.5, 0.3359], ["H", 0.0, 0.8333, 0.3359], ["H", 1.0, 0.3333, 0.3359], ["Ga", 0.9963, 0.4963, 0.9992], ["Ga", 0.1688, 0.8374, 0.9982], ["Ga", 0.9931, 0.9961, 0.999], ["Ga", 0.1678, 0.3353, 0.9995], ["Ga", 0.3367, 0.6677, 0.0011], ["Ga", 0.336, 0.163, 0.9985], ["Ga", 0.4974, 0.496, 0.0], ["Ga", 0.6649, 0.8308, 0.005], ["Ga", 0.4989, 0.0003, 0.002], ["Ga", 0.6684, 0.3368, 0.9995], ["Ga", 0.8374, 0.6673, 0.9997], ["Ga", 0.8316, 0.1597, 0.0018], ["N", 0.1652, 0.6662, 0.0113], ["N", 0.3316, 0.9986, 0.0142], ["N", 0.1664, 0.1654, 0.0107], ["N", 0.333, 0.4985, 0.0139], ["N", 0.4975, 0.8335, 0.0158], ["N", 0.4995, 0.3312, 0.0134], ["N", 0.6666, 0.6604, 0.0132], ["N", 0.8344, 0.9979, 0.0162], ["N", 0.6681, 0.1695, 0.013], ["N", 0.8344, 0.5002, 0.0137], ["N", 0.0024, 0.8347, 0.0132], ["N", 0.0004, 0.3322, 0.0133], ["Ga", 0.1661, 0.6671, 0.0535], ["Ga", 0.3324, 0.9997, 0.0545], ["Ga", 0.1667, 0.1663, 0.0532], ["Ga", 0.3333, 0.4996, 0.0546], ["Ga", 0.4991, 0.8335, 0.0557], ["Ga", 0.4999, 0.3327, 0.0541], ["Ga", 0.6669, 0.6646, 0.0545], ["Ga", 0.8347, 0.0004, 0.0558], ["Ga", 0.667, 0.1676, 0.0543], ["Ga", 0.8335, 0.5, 0.0543], ["Ga", 0.0006, 0.8338, 0.054], ["Ga", 0.0006, 0.3337, 0.0543], ["N", 0.0, 0.5, 0.0679], ["N", 0.1667, 0.8333, 0.0679], ["N", 0.0, 0.0, 0.0679], ["N", 0.1667, 0.3333, 0.0679], ["N", 0.3333, 0.6667, 0.0679], ["N", 0.3333, 0.1667, 0.0679], ["N", 0.5, 0.5, 0.0679], ["N", 0.6667, 0.8333, 0.0679], ["N", 0.5, 0.0, 0.0679], ["N", 0.6667, 0.3333, 0.0679], ["N", 0.8333, 0.6667, 0.0679], ["N", 0.8333, 0.1667, 0.0679], ["Ga", 0.0, 0.5, 0.109], ["Ga", 0.1667, 0.8333, 0.109], ["Ga", 0.0, 0.0, 0.109], ["Ga", 0.1667, 0.3333, 0.109], ["Ga", 0.3333, 0.6667, 0.109], ["Ga", 0.3333, 0.1667, 0.109], ["Ga", 0.5, 0.5, 0.109], ["Ga", 0.6667, 0.8333, 0.109], ["Ga", 0.5, 0.0, 0.109], ["Ga", 0.6667, 0.3333, 0.109], ["Ga", 0.8333, 0.6667, 0.109], ["Ga", 0.8333, 0.1667, 0.109], ["N", 0.1667, 0.6667, 0.1224], ["N", 0.3333, 1.0, 0.1224], ["N", 0.1667, 0.1667, 0.1224], ["N", 0.3333, 0.5, 0.1224], ["N", 0.5, 0.8333, 0.1224], ["N", 0.5, 0.3333, 0.1224], ["N", 0.6667, 0.6667, 0.1224], ["N", 0.8333, 1.0, 0.1224], ["N", 0.6667, 0.1667, 0.1224], ["N", 0.8333, 0.5, 0.1224], ["N", 0.0, 0.8333, 0.1224], ["N", 1.0, 0.3333, 0.1224], ["Ga", 0.1667, 0.6667, 0.1635], ["Ga", 0.3333, 1.0, 0.1635], ["Ga", 0.1667, 0.1667, 0.1635], ["Ga", 0.3333, 0.5, 0.1635], ["Ga", 0.5, 0.8333, 0.1635], ["Ga", 0.5, 0.3333, 0.1635], ["Ga", 0.6667, 0.6667, 0.1635], ["Ga", 0.8333, 1.0, 0.1635], ["Ga", 0.6667, 0.1667, 0.1635], ["Ga", 0.8333, 0.5, 0.1635], ["Ga", 0.0, 0.8333, 0.1635], ["Ga", 1.0, 0.3333, 0.1635], ["N", 0.0, 0.5, 0.1769], ["N", 0.1667, 0.8333, 0.1769], ["N", 0.0, 0.0, 0.1769], ["N", 0.1667, 0.3333, 0.1769], ["N", 0.3333, 0.6667, 0.1769], ["N", 0.3333, 0.1667, 0.1769], ["N", 0.5, 0.5, 0.1769], ["N", 0.6667, 0.8333, 0.1769], ["N", 0.5, 0.0, 0.1769], ["N", 0.6667, 0.3333, 0.1769], ["N", 0.8333, 0.6667, 0.1769], ["N", 0.8333, 0.1667, 0.1769], ["Ga", 0.0, 0.5, 0.218], ["Ga", 0.1667, 0.8333, 0.218], ["Ga", 0.0, 0.0, 0.218], ["Ga", 0.1667, 0.3333, 0.218], ["Ga", 0.3333, 0.6667, 0.218], ["Ga", 0.3333, 0.1667, 0.218], ["Ga", 0.5, 0.5, 0.218], ["Ga", 0.6667, 0.8333, 0.218], ["Ga", 0.5, 0.0, 0.218], ["Ga", 0.6667, 0.3333, 0.218], ["Ga", 0.8333, 0.6667, 0.218], ["Ga", 0.8333, 0.1667, 0.218], ["N", 0.1667, 0.6667, 0.2314], ["N", 0.3333, 1.0, 0.2314], ["N", 0.1667, 0.1667, 0.2314], ["N", 0.3333, 0.5, 0.2314], ["N", 0.5, 0.8333, 0.2314], ["N", 0.5, 0.3333, 0.2314], ["N", 0.6667, 0.6667, 0.2314], ["N", 0.8333, 1.0, 0.2314], ["N", 0.6667, 0.1667, 0.2314], ["N", 0.8333, 0.5, 0.2314], ["N", 0.0, 0.8333, 0.2314], ["N", 1.0, 0.3333, 0.2314], ["H", 0.3333, 1.0, 0.2528], ["H", 0.1667, 0.1667, 0.2528], ["H", 0.3333, 0.5, 0.2528], ["H", 0.5, 0.8333, 0.2528], ["H", 0.6667, 0.6667, 0.2528], ["H", 0.6667, 0.1667, 0.2528], ["H", 0.8333, 0.5, 0.2528], ["H", 0.0, 0.8333, 0.2528], ["H", 1.0, 0.3333, 0.2528], ["Ga", 0.1127, 0.5403, 0.8491], ["Ga", 0.6682, 0.9833, 0.6859], ["O", 0.6024, 0.4629, 0.7584], ["Ga", 0.4871, 0.3448, 0.644], ["O", 0.3848, 0.7008, 0.7832], ["O", 0.8191, 0.1927, 0.6248], ["Be", 0.6384, 0.6847, 0.7047], ["Ga", 0.8904, 0.3949, 0.8023], ["O", 0.6988, 0.0478, 0.7226], ["O", 0.6677, 0.8524, 0.9679], ["O", 0.6615, 0.5614, 0.7099], ["O", 0.1882, 0.5647, 0.7196], ["O", 0.4891, 0.2983, 0.6802], ["Ga", 0.7357, 0.1143, 0.9061], ["Ga", 0.499, 0.3619, 0.8443], ["O", 0.9104, 0.7477, 0.851], ["Ga", 0.9913, 0.331, 0.638], ["Ga", 0.3531, 0.9838, 0.9387], ["O", 0.4587, 0.4589, 0.9613], ["O", 0.6415, 0.5195, 0.861], ["O", 0.4699, 0.3708, 0.805], ["Ga", 0.8146, 0.6467, 0.8822], ["Ga", 0.5712, 0.1325, 0.831], ["O", 0.9065, 0.3028, 0.7358], ["O", 0.8799, 0.6701, 0.9616], ["O", 0.1735, 0.9698, 0.8553], ["O", 0.5579, 0.7397, 0.724], ["O", 0.6751, 0.2791, 0.8054], ["O", 0.6717, 0.3775, 0.9609], ["O", 0.395, 0.5722, 0.9082], ["O", 0.674, 0.7466, 0.6743], ["O", 0.7013, 0.9398, 0.9233], ["Ga", 0.3842, 0.7083, 0.71], ["O", 0.8756, 0.6819, 0.6312], ["Ga", 0.8071, 0.0531, 0.7997], ["O", 0.5732, 0.8116, 0.8759], ["Ga", 0.5862, 0.8938, 0.7456], ["O", 0.5041, 0.9952, 0.6237], ["O", 0.0772, 0.188, 0.7252], ["O", 0.5012, 0.5081, 0.63], ["Ga", 0.2461, 0.8555, 0.8467], ["O", 0.9331, 0.4814, 0.8368], ["Ga", 0.1607, 0.0215, 0.8926], ["O", 0.0555, 0.5108, 0.7767], ["Ga", 0.3891, 0.7296, 0.8908], ["O", 0.3688, 0.7026, 0.628], ["O", 0.8189, 0.926, 0.826], ["Ga", 0.837, 0.5058, 0.9414], ["Ga", 0.6454, 0.161, 0.637], ["O", 0.2129, 0.4864, 0.8246], ["O", 0.2247, 0.3782, 0.7719], ["O", 0.3775, 0.672, 0.9634], ["O", 0.847, 0.0228, 0.6734], ["O", 0.1794, 0.8321, 0.6259], ["Ga", 0.0032, 0.9499, 0.8354], ["O", 0.3367, 0.0593, 0.9054], ["Ga", 0.4978, 0.3254, 0.9444], ["Ga", 0.0146, 0.5008, 0.7388], ["Ga", 0.4854, 0.1303, 0.6909], ["Ga", 0.2145, 0.1272, 0.7214], ["O", 0.6273, 0.313, 0.6263], ["O", 0.0084, 0.9761, 0.6316], ["Ga", 0.9592, 0.6765, 0.8195], ["O", 0.8544, 0.138, 0.9642], ["O", 0.8254, 0.7853, 0.7493], ["Ga", 0.5229, 0.8505, 0.9475], ["Ga", 0.3923, 0.3792, 0.7689], ["O", 0.9182, 0.2595, 0.9127], ["Ga", 0.5041, 0.684, 0.6514], ["Ga", 0.3099, 0.9531, 0.747], ["Ga", 0.7887, 0.6142, 0.741], ["O", 0.166, 0.3721, 0.9599], ["O", 0.0146, 0.8533, 0.9067], ["O", 0.4867, 0.8429, 0.6751], ["Be", 0.6732, 0.8178, 0.9012], ["O", 0.6417, 0.1319, 0.6741], ["Ga", 0.5556, 0.3739, 0.7185], ["O", 0.3759, 0.1582, 0.9609], ["Ga", 0.0013, 0.842, 0.9438], ["Ga", 0.2006, 0.042, 0.6507], ["Ga", 0.3384, 0.511, 0.9445], ["Ga", 0.2003, 0.3372, 0.8451], ["Ga", 0.9792, 0.9113, 0.7679], ["O", 0.1364, 0.3188, 0.6254], ["O", 0.9133, 0.2466, 0.792], ["O", 0.1021, 0.3849, 0.8707], ["O", 0.1235, 0.1566, 0.903], ["Ga", 0.012, 0.2358, 0.7585], ["O", 0.7031, 0.0806, 0.831], ["O", 0.3717, 0.2995, 0.7342], ["O", 0.9411, 0.0553, 0.7736], ["O", 0.2412, 0.7038, 0.8699], ["O", 0.6019, 0.1552, 0.907], ["Ga", 0.5172, 0.5109, 0.8903], ["O", 0.6267, 0.9478, 0.7818], ["O", 0.9429, 0.9564, 0.9612], ["Be", 0.4933, 0.1865, 0.8928], ["O", 0.336, 0.9992, 0.6645], ["O", 0.837, 0.5482, 0.792], ["Ga", 0.0293, 0.6648, 0.6417], ["O", 0.6879, 0.6869, 0.9028], ["O", 0.6303, 0.2541, 0.7209], ["O", 0.3996, 0.8412, 0.9199], ["O", 0.1448, 0.9764, 0.7476], ["O", 0.9566, 0.4533, 0.9607], ["O", 0.4026, 0.8551, 0.7328], ["O", 0.5044, 0.2076, 0.8572], ["O", 0.6722, 0.8254, 0.6264], ["Ga", 0.3496, 0.8502, 0.6481], ["O", 0.3269, 0.189, 0.6271], ["Ga", 0.0098, 0.2012, 0.8842], ["Ga", 0.6494, 0.4182, 0.7919], ["O", 0.3708, 0.3942, 0.8613], ["O", 0.1566, 0.6694, 0.6674], ["Ga", 0.7064, 0.944, 0.8519], ["O", 0.9902, 0.4919, 0.6254], ["O", 0.0129, 0.8605, 0.8027], ["O", 0.0717, 0.1476, 0.8436], ["O", 0.3812, 0.9892, 0.7812], ["O", 0.1434, 0.714, 0.8224], ["O", 0.4295, 0.9386, 0.833], ["Ga", 0.4342, 0.8722, 0.7962], ["Be", 0.7459, 0.2141, 0.7269], ["Be", 0.8046, 0.9729, 0.9529], ["O", 0.1762, 0.8743, 0.9594], ["O", 0.148, 0.1048, 0.6821], ["Ga", 0.9822, 0.307, 0.9474], ["O", 0.5021, 0.3476, 0.9073], ["O", 0.4868, 0.9831, 0.9639], ["O", 0.361, 0.576, 0.6801], ["Ga", 0.171, 0.5192, 0.6817], ["O", 0.347, 0.0652, 0.7167], ["O", 0.0285, 0.3342, 0.676], ["Ga", 0.2273, 0.5377, 0.7878], ["Ga", 0.824, 0.8658, 0.6497], ["Ga", 0.0159, 0.163, 0.6889], ["O", 0.824, 0.0613, 0.8788], ["O", 0.918, 0.5791, 0.7272], ["O", 0.8554, 0.5403, 0.9052]]}, "definitions": "The barrier for holes is the channel's valence edge less the insulator's, and that for electrons is the insulator's conduction edge less the channel's. By our own rule, the glass's valence edge passes over one filled level for every 20 anions, which in oxides usually puts it 0.2 to 0.7 eV under the highest, and with nitrogen can put it further. Its conduction edge passes over up to as many empty levels that are spread over fewer than ten atoms.", "run_times": ["r²SCAN and HSE06 on the channel's crystal (4 atoms): 11 s on 16 vCPUs (Intel Xeon).", "melt, quench and vibrations of the glass with PET-MAD, 6 runs (125 atoms): 1,600 to 3,230 s each on 4 vCPUs (AMD EPYC, Intel Xeon).", "r²SCAN relaxation of the glass in the DFT code, 6 runs (125 atoms): 247 to 411 s each on 16 vCPUs (AMD EPYC, Intel Xeon).", "levels of the glass in the DFT code, once with HSE06 and twice with dielectric-dependent PBE0, 6 runs (125 atoms): 577 to 704 s each on 16 vCPUs (AMD EPYC, Intel Xeon).", "melt and quench of the insulator on the channel with PET-MAD, 10 runs (307 atoms): 766 to 1,980 s each on 16 vCPUs (AMD EPYC, Intel Xeon).", "r²SCAN relaxation of the stack in the DFT code, 10 runs (397 atoms): 268 to 1,470 s each on 16 vCPUs (AMD EPYC, Intel Xeon)."]}